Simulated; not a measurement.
{"formula": "Ag3TiF8", "space_group": "C222", "property": "plasma frequency and Fermi velocity", "method": {"name": "r²SCAN", "program": "The DFT code and BoltzTraP2 26.3.1", "known_error": "In our tests on 28 metals, its plasma frequencies missed the measured ones by 13% in the median and were mostly too high, most of all in the magnets Fe and FeSn, at 1.7 and 2.6 times the measured."}, "notes": ["BoltzTraP2 interpolated the bands from 496 irreducible k-points. The sums over the Fermi surface are at 300 K, without spin–orbit coupling. The plasma frequency is Drude's, unscreened. All electrons are taken to have one mean free path λ, which isn't calculated. Correlations that make electrons heavier are left out.", "These are the figures of the magnetic order that is given, and can change much with that order.", "The remaining notes are on the crystal's structure and ground state.", "Without a U, r²SCAN can turn an insulating oxide or halide with moments into a metal.", "r²SCAN can give a metal moments that are too large, or that the real one lacks, and can choose the wrong order."], "caution": "Some of these results are doubtful; see the notes after them.", "structure": {"cell": {"a": 5.474, "b": 11.007, "c": 6.851}, "sites": [["Ag", "2a", 0, 0, 0], ["Ag", "4k", 0.25, 0.25, 0.7582], ["Ti", "2d", 0, 0, 0.5], ["F", "4g", 0, 0.1952, 0], ["F", "4h", 0, 0.1745, 0.5], ["F", "8l", 0.235, 0.0158, 0.6943]], "relaxed_in": "r²SCAN", "starting_structure": "a calculated one from the Alexandria database"}, "values": {"plasma_frequency_eV": 0.68, "rms_fermi_velocity_1e5_m_per_s": 0.88, "resistivity_times_mean_free_path_1e-16_ohm_m2": 105, "lowest_plasma_frequency_eV": 0.19, "highest_plasma_frequency_eV": 0.86, "resistivity_times_mean_free_path_along_best_axis_1e-16_ohm_m2": 66.8, "resistivity_times_mean_free_path_along_worst_axis_1e-16_ohm_m2": 904, "spin_polarisation_of_current_percent": -100}, "ground_state": {"method": "r²SCAN", "program": "dft", "energy_above_hull_meV_per_atom": 73, "magnetic_order": "ferromagnetic", "kind_of_order_is_decided_in_this_method": false}, "notes_on_the_results": {"notes": ["The plasma frequency is 0.86 eV along a, 0.79 along c and 0.19 along b, with a root mean square of 0.68.", "The resistivity times λ is 66.8 × 10⁻¹⁶ Ω m² along c, 79.4 along a and 904 along b, with a harmonic mean of 105.", "The mean plasma frequency is 0.03 eV for the majority spin and 0.68 eV for the minority spin, which add in squares. In these sums the two spins have 0.00 and 0.39 states per eV and atom. With one relaxation time, the current's spin polarisation is 100%, in favour of the minority spin.", "A plasma frequency under 0.2 eV may be mostly the k-mesh's noise.", "The remaining notes are on the crystal's structure and ground state.", "The magnetic order is undecided, since the lowest states are too close to rank with confidence.", "The ground state's Fermi level lies about 0.4 eV below a gap of about 1.9 eV, with 1 hole between them for every 12 atoms."]}, "run_times": {"this_property": ["r²SCAN single point with band energies, 5 runs (12 atoms, 480 k-points, spin-polarised): from 29 s (bands at 90 k-points) to 90 s (bands at 177 k-points) on 16 vCPUs, summing to 4.9 min.", "BoltzTraP2, band interpolation and Boltzmann transport, 3 runs (12 atoms, 4 bands): from 2 s (90 irreducible k-points) to 4 s (496 irreducible k-points) on 4 vCPUs (AMD EPYC), summing to 9 s.", "Together these used 79 vCPU-minutes."]}}